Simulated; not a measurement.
{"formula": "CaIr2Ga2", "space_group": "I4/mmm", "property": "Mössbauer parameters", "of": {"nucleus": "193Ir"}, "method": {"name": "r²SCAN", "program": "dft", "known_error": "These runs use's own PAW data, which differ from the ground state's."}, "notes": ["Spin–orbit coupling is left out, which can move the gradients at and beside Ir. In our tests it moved some heavy elements' by next to nothing, and Bi's in Bi₂Se₃ by over half."], "values": {"sites": {"Ir": {"isomer_shift_mm_per_s": -0.34, "quadrupole_splitting_mm_per_s": 3.7, "Vzz_1e21_V_per_m2": 24.0, "asymmetry": 0, "Vzz_axis": "along c"}}}, "structure": {"cell": {"a": 4.266, "c": 9.958}, "sites": [["Ca", "2a", 0, 0, 0], ["Ir", "4d", 0, 0.5, 0.25], ["Ga", "4e", 0, 0, 0.3719]], "relaxed_in": "r²SCAN", "starting_structure": "a calculated one from the Alexandria database"}, "ground_state": {"method": "r²SCAN", "program": "dft", "energy_above_hull_meV_per_atom": 0, "magnetic_order": "none"}, "notes_on_the_results": {"notes": ["The parameters are for atoms at rest. Velocities are for the γ ray of 73 keV. The splitting has the sign of eQVzz, for the ground level's tabulated quadrupole moment Q of +751 mb (Stone, IAEA, INDC(NDS)-0833, 2021).", "By Löwdin's projections in the DFT code, Ir's d orbitals hold 8.15 electrons, and dxy + dx²−y² − (dxz + dyz)/2 − dz² is −0.20, with z along the axis of Vzz. These counts move charge from anions to cations, so they compare only between sites with like neighbours, and to about 0.03 electron. A positive imbalance makes Vzz more positive, but uneven p orbitals, which aren't counted, often outweigh it.", "The isomer shift is against Ir metal, from the density at the nucleus by a straight line that is fitted to the measured shifts of 7 sites. So few sites make the known error itself unsure, and five of them are complex ions, which we calculated in salts of our own choice."]}, "run_times": {"this_property": ["r²SCAN single point with electric field gradients (5 atoms, 4,500 k-points): 60 s on 4 vCPUs (Intel Xeon).", "r²SCAN single point with electric field gradients on a coarser k-mesh as a check (5 atoms, 2,025 k-points): 19 s on 4 vCPUs (Intel Xeon).", "r²SCAN single point (5 atoms, 972 k-points): 12 s on 4 vCPUs (Intel Xeon).", "Together these used 6.1 vCPU-minutes."]}}